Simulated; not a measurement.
{"formula": "Ba2Ag2Al", "space_group": "C2/c", "property": "Bader charges", "method": {"name": "r²SCAN, with Bader's analysis of the density", "program": "our DFT code", "known_error": "In our tests on over 100 crystals, our DFT code's and VASP's mean charges of an element differed by 0.01 e in the median, and by about 0.3 e at most, in perchlorates, where our DFT code's match a calculation with all the electrons."}, "notes": ["A Bader charge is not an oxidation state: in a salt it's usually smaller, and in an alloy it also counts how the atoms share the space.", "Our own script averages the atoms' charges, and gives any maximum of the density on a bond between two like atoms of a non-metal or metalloid to those atoms.", "Electrons between the atoms, as in an electride, count as an atom's unless the density has a maximum there."], "values": {"mean_charges_e": {"Ba": 1.12, "Ag": -1.03, "Al": -0.17}, "mean_basin_volumes_Å3": {"Ba": 30.6, "Ag": 31.1, "Al": 28.6}}, "structure": {"cell": {"a": 10.926, "b": 6.451, "c": 8.834, "beta": 102.53}, "sites": [["Ba", "8f", 0.1537, 0.1235, 0.155], ["Ag", "8f", 0.1163, 0.3828, 0.4996], ["Al", "4e", 0, 0.6285, 0.25]], "relaxed_in": "r²SCAN", "starting_structure": "a calculated one from the Alexandria database"}, "ground_state": {"method": "r²SCAN", "program": "our DFT code", "energy_above_hull_meV_per_atom": 37, "magnetic_order": "none"}, "run_times": {"this_property": ["Our DFT code, r²SCAN single point with Bader charges (10 atoms, 300 k-points): 15 s on 16 vCPUs (AMD EPYC)."]}}